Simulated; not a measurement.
{"formula": "Hf2Fe3Ga4", "space_group": "Fmmm", "property": "Bader charges", "method": {"name": "r²SCAN, with Bader's analysis of the density", "program": "our DFT code", "known_error": "In our tests on over 100 crystals, our DFT code's and VASP's mean charges of an element differed by 0.01 e in the median, and by about 0.3 e at most, in perchlorates, where our DFT code's match a calculation with all the electrons."}, "notes": ["Sites are numbered by element in the order of the structure's list, and are given only where an element's atoms differ by 0.05 e or more.", "A Bader charge is not an oxidation state: in a salt it's usually smaller, and in an alloy it also counts how the atoms share the space.", "Our own script averages the atoms' charges, and gives any maximum of the density on a bond between two like atoms of a non-metal or metalloid to those atoms.", "Electrons between the atoms, as in an electride, count as an atom's unless the density has a maximum there.", "The values leave out spin–orbit coupling.", "The remaining notes are on the crystal's structure and ground state.", "r²SCAN puts the magnetic metals Cr, Fe and Co too low in energy beside many of their compounds, so one that has been made can seem unstable, most of all where that element is among its competing phases.", "r²SCAN can give a metal moments that are too large, or that the real one lacks, and can choose the wrong order."], "structure": {"cell": {"a": 5.027, "b": 8.627, "c": 12.401}, "sites": [["Hf", "8i", 0, 0, 0.3761], ["Fe", "4a", 0, 0, 0], ["Fe", "8e", 0.25, 0.25, 0], ["Ga", "16m", 0, 0.1634, 0.1691]], "relaxed_in": "r²SCAN", "starting_structure": "a calculated one from the Alexandria database"}, "values": {"mean_charges_e": {"Hf": 1.41, "Fe": -0.4, "Ga": -0.4}, "charges_of_unlike_sites_e": {"Fe1": -0.36, "Fe2": -0.42}, "mean_basin_volumes_Å3": {"Hf": 14.6, "Fe": 13.4, "Ga": 16.2}}, "ground_state": {"method": "r²SCAN", "program": "our DFT code", "energy_above_hull_meV_per_atom": 21, "magnetic_order": "ferromagnetic"}, "run_times": {"this_property": ["Our DFT code, r²SCAN single point with Bader charges (9 atoms, 672 k-points, spin-polarised): 37 s on 16 vCPUs (AMD EPYC)."]}}